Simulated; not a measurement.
{"formula": "Sr3Sc2O6", "space_group": "I4/mmm", "property": "point defect", "of": {"defect": "Cl on O's site", "site": ["O", "4e", 0, 0, 0.3013]}, "method": {"name": "r²SCAN supercell at one k-point, searched from several starting structures in PBEsol, corrected for its size, and set against HSE06's band edges", "program": "VASP 6.6.1, with our DFT code for the band edges and the permittivity, and pydefect 0.10.1 for the correction"}, "notes": ["The remaining notes are on the crystal's structure and ground state.", "The gap in r²SCAN is typically 20 to 30% too narrow, by our tests."], "caution": "Some of these results are doubtful; see the notes after them.", "values": {"host_band_gap_eV": 4.04, "stable_charges": [1, 0], "further_charges_may_be_stable": true, "transition_levels": [{"charges": "+1/0", "above_valence_band_eV": 3.14, "below_conduction_band_eV": 0.9, "kind": "electron localised at the defect"}], "formation_energy_with_fermi_level_at_valence_band_top_eV": {"+1": -1.85, "0": 1.29}, "formation_energy_with_fermi_level_in_mid_gap_eV": 0.17, "growth_for_these_energies": {"favours_the_defect": "most", "chemical_potentials_from_elements_at_0_K_eV": {"Cl": -4.56, "O": -5.95}, "in_equilibrium_with": ["the phases into which the crystal would decompose, in its place", "elemental Sr", "solid SrO from the Materials Project", "solid SrSc₂O₄ from the Materials Project", "solid Sr₂ScO₃Cl from OQMD"]}, "unpaired_electrons": {"+1": 0, "0": 1}, "capture_of_a_carrier": {"charge_before": 0, "captures": "hole", "zero_phonon_line_eV": 3.14, "relaxation_energy_eV": 0.96, "mean_phonon_energy_meV": 59, "huang_rhys_factor": 16.2, "classical_barrier_to_nonradiative_capture_eV": 1.25, "emission_peak_if_radiative_eV": 2.18, "emission_width_at_300_K_eV": 0.62}}, "structure": {"cell": {"a": 4.056, "c": 20.066}, "sites": [["Sr", "2a", 0, 0, 0], ["Sr", "4e", 0, 0, 0.1811], ["Sc", "4e", 0, 0, 0.3986], ["O", "4e", 0, 0, 0.3013], ["O", "8g", 0, 0.5, 0.0826]], "relaxed_in": "r²SCAN", "starting_structure": "a calculated one, made by putting other elements into a structure from the Materials Project or the Crystallography Open Database and relaxing it with the learned potential PET-OMat"}, "ground_state": {"method": "r²SCAN", "program": "our DFT code", "energy_above_hull_meV_per_atom": 35, "magnetic_order": "none"}, "notes_on_the_results": {"notes": ["Charges from +1 to −1 were calculated, in a supercell of 99 atoms whose images lie 12.2 Å apart. There, at one mean-value k-point, away from Γ, VASP relaxed eight defect structures with PBEsol, and then, with r²SCAN, the best at each charge that the defect held. A relaxation stops, often at its first step in the second functional, once it is predicted to gain under 4 meV more in the first or 8 meV in the second, and that gain is counted. One that runs out of steps may have up to 50 meV left. The size correction (after Kumagai and Oba) uses a static permittivity of 14 to 30 by axis. Of two sites it is on the one that is lowest at a charge of +1, by 0.53 eV in PBEsol. Its other charges were started only there, and on another site its levels may differ.", "Aligned by the mean electrostatic potential, HSE06's valence-band top lies 0.74 eV below r²SCAN's, and its conduction-band bottom 0.31 eV above r²SCAN's, whose gap is 3.00 eV with the supercell's settings. Unless it is said below, a deep level stays put while those edges move, so its depth changes by that edge's shift.", "At the level (+1/0) the electron is localised on a single Sc (one with 1 Cl and 4 O neighbours). Its energy is taken from the orbital that it fills, in the distorted cell with that orbital empty, since r²SCAN would spread it out, and moves with the conduction-band bottom from r²SCAN to HSE06. It isn't known whether the defect can turn negative, since no starting structure put a second electron into the first one's distortion.", "At a charge of +1, it has 1 Sc at 2.41 Å and 5 Sr at 2.68 to 3.10 Å, where O had 1 Sc at 1.95 Å and 5 Sr at 2.41 to 2.89 Å. At a charge of 0 the defect has the localised electron. 50% of its orbital is on one Sc, with 15% on another Sc nearby. The first Sc's 4 bonds to O, of 2.03 Å, lengthen by 0.02 Å, and its bond to Cl, of 2.41 Å, lengthens by 0.12 Å. The Sc moves 0.19 Å relative to those neighbours.", "These energies put the crystal 35 meV per atom above its competing phases of other formulas, so it is taken as level with them, which narrows the chemical potentials' range or fixes them.", "At a charge of 0 the defect can capture a hole from the valence-band top, which frees 3.14 eV. The atoms then move, by 2.4 amu^½ Å in mass-weighted distance, and give 0.96 eV to phonons, so the emission peaks at 2.18 eV. Of that relaxation, 0.34 eV is the correction for the cell's size, mostly for the ions' polarisation beyond it. The motion and its forces are only those within the cell. By the forces that set off that motion, the phonons' mean energy is 59 meV, and so the Huang–Rhys factor is 16. That makes the band 0.56 eV wide at half its height in the cold, and 0.62 eV at 300 K. The two states' parabolas cross 1.2 eV up, which is the classical barrier to capture without light. Any error in HSE06's gap passes into these energies. Stiff modes rule the phonons' mean energy, so the Huang–Rhys factor is a lower bound. The hole is taken from its band's edge, though by this method it first traps itself in this crystal, by perhaps 0.30 eV, which would lower the zero-phonon line by as much. In our tests in GaN, this method's emission peaks were 0.15 to 0.9 eV too low.", "At a charge of −1 the extra electrons spread widely from each of the search's usual starting structures that settled in PBEsol, whose conduction band lies too low. So two distorted starting structures were relaxed again at a k-point where that band lies 0.34 eV higher. None gave a settled structure with those electrons localised in the gap. A DX centre isn't ruled out.", "By this method an electron also traps itself in the perfect crystal, by perhaps 0.25 eV, so no more than the rest of its depth binds it to the defect.", "Cl₂ and O₂ are taken as no richer than at 1000 K and 1 bar, and all else is at 0 K. With the Fermi level less than 1.85 eV above the valence-band top its energy is below zero, so it would form until it had pushed the Fermi level back.", "Only the nearest neighbours are listed, so longer bonds may be left out. HSE06 often makes so wide a gap too narrow, by a few tenths of an eV or, in the widest, by over 2 eV, so levels may lie further from one edge or both than is given, and one just inside the true gap may be missed. The edges' error also passes into the formation energies of charged states, and of those with a shallow or localised carrier."], "on_the_method": {"known_error": "Twenty donors' levels were 0.15 eV from measured ones on average, but the seven deeper than 0.1 eV were 0.4 off and the worst 1.4; formation energies were 0.5 eV off for Schottky and Frenkel pairs, nearly all in halides, and a like calculation of neutral oxygen vacancies was 0.8 eV off."}}, "run_times": {"this_property": ["Our DFT code, r²SCAN single point (11 atoms, 64 k-points): 7 s on 4 vCPUs (AMD EPYC).", "Our DFT code, HSE06 single point with band energies (11 atoms, 49 k-points, bands at 2 k-points): 30 s on 16 vCPUs (AMD EPYC).", "Our DFT code, r²SCAN single point with band energies (11 atoms, 147 k-points, bands at 4 k-points): 10 s on 4 vCPUs (AMD EPYC).", "Our DFT code, r²SCAN DFPT Γ-point phonons, permittivity and Born charges with their ground state (11 atoms, 64 k-points, further k-points of its own for the field's response): 15 s on 16 vCPUs (AMD EPYC).", "pydefect, finite-size charge corrections, 10 runs: 2 to 3 s each on 4 vCPUs, summing to 23 s.", "Its runs, timed or not, include those on the perfect crystal, and any on an element, but not those behind its hull of competing phases."]}}